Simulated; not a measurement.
{"formula": "PtPb", "space_group": "P6_3/mmc", "property": "surface energy and work function", "of": {"face": "(0 0 0 1)", "terminations": ["Pb, with Pt at 1.38 Å beneath it as cut", "Pt, with Pb at 1.38 Å beneath it as cut"]}, "method": {"name": "r²SCAN on a slab", "program": "our DFT code", "known_error": "In our r²SCAN tests, work functions were 0.2 eV too low on average and up to 0.7 (37 faces of 16 crystals), and five elements' mean surface energies within 21% of measurement; compounds' are untested."}, "notes": ["The surface stress is rough: in our test on one face of a metal, it went from 0.8 to 1.9 N/m with the mesh and the thickness.", "The cut breaks 18.6 Pt–Pb (2.85 Å) and 6.2 Pt–Pt (2.76 Å) bonds per nm², for the two new faces together.", "The slab's two sides differ, so its energy and stress are their means, and any pair of numbers is in the order of the terminations.", "The slab is bare and stoichiometric. A learned potential (PET-OMat) chose its cut and starting positions, from which r²SCAN relaxed it, with its middle held. A reconstruction may have been missed, and no other thickness was tried.", "The values leave out spin–orbit coupling."], "caution": "Some of these results are doubtful; see the notes after them.", "structure": {"cell": {"a": 4.32, "c": 5.522}, "sites": [["Pt", "2a", 0, 0, 0], ["Pb", "2c", "1/3", "2/3", 0.25]], "relaxed_in": "r²SCAN", "starting_structure": "a calculated one from the Materials Project", "slab": {"atoms": 12, "thickness_A": 16.6, "surface_cell": {"a": 4.32, "b": 4.32, "gamma": 120.0}}}, "values": {"mean_surface_energy_J_per_m2": 1.26, "work_function_eV": [3.76, 4.65], "mean_tensile_surface_stress_averaged_over_directions_N_per_m": 0.7, "outer_atoms_move_out_from_slab_middle_A": [{"Pb": -0.03}, {"Pt": -0.13}]}, "ground_state": {"method": "r²SCAN", "program": "our DFT code", "energy_above_hull_meV_per_atom": 0, "magnetic_order": "none"}, "repeats": [{"of": "a slab", "report": ["VASP repeated this slab, with its atoms where our DFT code left them. Its figures, with our DFT code's in brackets, are: surface energy 1.25 J/m² (1.26 J/m²); surface stress 0.7 N/m (0.7 N/m); work function 3.75 and 4.64 eV (3.76 and 4.65 eV).", "Its runs were for 2 slabs together."]}], "notes_on_the_results": {"notes": ["The final run, on a finer mesh than the relaxation's, leaves forces of up to 0.08 eV/Å, so the moves are rough.", "Another cut of this face gives 1.2 J/m².", "The remaining notes are on the crystal's structure and ground state.", "Learned potentials relaxed some other structures of this formula and put them higher, and DFT didn't calculate them, so one may still be lower."]}, "run_times": {"this_property": ["The learned potential PET-OMat, first guess at the structure, which DFT may not use (4 atoms): 10 s on 4 vCPUs (AMD EPYC).", "The learned potential PET-OMat, screening and relaxations of candidate slabs, 3 runs (at most 112 atoms): from 30 s (1 face) to 1.8 min (13 faces) on 16 vCPUs (AMD EPYC), summing to 3.0 min.", "Our DFT code, r²SCAN relaxation in a fixed cell (16 atoms, 63 k-points, cell with vacuum, 4 steps): 88 s on 4 vCPUs (Intel Xeon Platinum 8259CL).", "Our DFT code, r²SCAN single point (16 atoms, 130 k-points, cell with vacuum): 20 s on 16 vCPUs (Intel Xeon).", "Our DFT code, r²SCAN single point (4 atoms, 2,340 k-points): 31 s on 4 vCPUs (AMD EPYC 9R45).", "Our DFT code, r²SCAN relaxation in a fixed cell, 4 runs (cell with vacuum): from 8 s (12 atoms, 81 k-points, 5 steps) to 87 s (40 atoms, 30 k-points, 5 steps) on 16 vCPUs (AMD EPYC), summing to 3.7 min.", "Our DFT code, r²SCAN single point, 3 runs: from 13 s (4 atoms, 2,028 k-points) to 73 s (4 atoms, 2,184 k-points) on 4 vCPUs (AMD EPYC), summing to 2.0 min.", "Our DFT code, r²SCAN single point, 5 runs: from 15 s (8 atoms, 1,248 k-points) to 79 s (40 atoms, 56 k-points, cell with vacuum) on 16 vCPUs (AMD EPYC), summing to 3.9 min.", "Together these used 3.2 vCPU-hours.", "These runs were for 5 cuts of its faces together."]}}